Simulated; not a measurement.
{"material": "amorphous SiO₂/largely crystalline HfO₂ with an oxide layer of In, at 3.6×10¹⁴ cations/cm²", "family": "thinner and thicker dipole layers between amorphous silica and largely crystalline hafnia", "design": {"dopant": "In", "codopant": null, "share": 50, "cations": 4}, "added_cations_1e14_per_cm2": {"In": 3.63}, "method": "Learned potentials made this structure. NEP89 quenched the two films, and PET-MAD relaxed them, and then, with every mass set to 25 u, melted the middle of the stack at 5000 K, held it at 3200 K for 4.5 ps, cooled it to 1400 K in 9 ps and then to 100 K, and relaxed it. r²SCAN at 500 eV (PAW, Γ point, dipole correction) then relaxed it for up to 12 steps, towards 0.12 eV/Å. Atoms tagged 0 stayed where the potentials put them, and those tagged 2 moved as one body. The undoped stacks' and crystalline oxides' values were calculated beforehand in the DFT code, with the same PAW files. A threshold shift is the vacuum step of a blank, which is the same stack with a layer of HfO₂, less this stack's. The blank's layer has as many cations as this one. What HSE06 adds to the blank is taken from a blank with eight. No cell was tested for whether bonds still join the silica to the hafnia.", "check_against_measurements": "At this dose the method failed its check. With La, Al and Y, mean shifts from the blank were 0.165 V off, where predicting no shift gives 0.166, though the three came out in the measured order. From the stack with no layer, which wasn't the check's zero, they were 0.05 V off. The measured values were interpolated or scaled from other doses, and the other elements and quantities are unchecked at this one. No measured shift was compared for In.", "limits": "There is no silicon channel, gate metal or fixed charge, and the layer was put at the interface by hand. The potentials have no explicit long-range electrostatics. PET-MAD's energies favour large dipoles more than r²SCAN's do, so it probably exaggerates differences between layers. The slab's free faces can set its gap. The melt's height is fixed by an assumed volume for each oxide, which the added thickness mostly repeats.", "note": "This is one small glass. Its step scatters from glass to glass by 0.6 to 1.2 V, depending on the layer, so only the mean of many is a prediction. A state's shares are as the DFT code divides it among the atoms, and another division would give other shares.", "zero_of_the_shifts": "The blank only adds HfO₂ to HfO₂, which should shift nothing, yet its vacuum step lies 0.21 ± 0.05 V from that of the stack with no layer, for an unknown cause. So the zero of these shifts is unsure by about that much, and those from the blank were mostly more negative than the measured ones. This layer's mean shift is negative from the blank and positive from the stack with no layer, so the calculation doesn't show which way it moves a threshold.", "threshold_shift_of_all_cells_V": {"mean": -0.152, "standard_error": 0.062, "cells": 127, "mean_from_the_stack_with_no_layer": 0.06}, "r2SCAN": {"vacuum_step_hafnia_less_silica_eV": -0.367, "slab_gap_eV": 2.489, "highest_filled_state_shares": {"Si": 0.01, "O": 0.94, "Hf": 0.05, "In": 0.0}, "lowest_empty_state_shares": {"Si": 0.06, "O": 0.54, "Hf": 0.03, "In": 0.37}, "threshold_shift_V": -0.785, "largest_force_left_eV_per_angstrom": 0.093, "dopants": {"In": {"effective_coordination_number": 4.11, "oxygen_bond_angstrom": 2.105, "share_of_its_oxygens_on_Si": 0.6, "share_of_its_oxygens_on_Hf": 0.6}}, "Si_O_Si_bridges": 43, "oxygens_on_one_Si": 10, "O_O_bonds": 0}, "structure_from_the_learned_potentials": {"cell_angstrom": [10.5, 10.5, 28.0], "elements": "Si O O O O Si O Si O O O O O O O O Si O O O O Si Si O Si Si Si Si O O O O O O O O O Si O O O Si Si O O O Si O Si Si Si Si O O Si O O O O O O O Si Si O O Si Si O Si O O Hf O O O Hf O O Hf O Hf Hf Hf O O O Hf Hf Hf O O O O O O O O O O O Hf O Hf Hf O O O Hf Hf O Hf O Hf O O O O O Hf Hf O O O O O Hf O O O O Hf Hf O Hf O O O O O O O Hf Hf In O O In O In In O O O", "tags": "1111100110011010000000000111011101111111110010011001101101101011000000012121111111212112121212121221222211211111112122222122211122122111222212221111111111", "positions_angstrom": [[0.72, 1.4, 12.938], [8.419, 5.527, 11.802], [8.611, 9.447, 10.546], [3.253, 3.01, 15.253], [3.932, 10.353, 10.512], [8.188, 0.898, 6.901], [1.486, 5.811, 5.252], [2.501, 9.948, 11.224], [5.957, 4.391, 11.486], [5.612, 6.841, 7.248], [10.018, 4.666, 8.511], [8.427, 3.386, 10.457], [0.626, 6.039, 12.337], [2.063, 1.444, 7.872], [3.087, 4.956, 11.673], [3.98, 1.221, 5.923], [5.26, 0.381, 6.494], [0.76, 6.857, 7.567], [5.217, 0.581, 8.094], [10.128, 4.132, 6.005], [8.543, 2.496, 7.228], [6.962, 6.324, 8.047], [1.515, 7.2, 6.161], [6.756, 0.891, 6.089], [4.861, 9.972, 9.203], [4.554, 4.484, 12.337], [9.948, 2.744, 10.598], [0.347, 0.073, 15.578], [9.312, 0.175, 5.927], [4.207, 0.78, 14.149], [9.349, 9.321, 13.088], [6.281, 4.711, 16.938], [3.102, 7.544, 6.375], [7.245, 0.473, 12.581], [7.568, 8.983, 15.062], [1.926, 0.48, 12.37], [6.232, 9.408, 9.812], [1.532, 5.151, 11.223], [1.459, 10.221, 10.011], [10.41, 1.79, 9.349], [6.901, 5.505, 9.477], [9.558, 5.645, 12.954], [1.259, 4.335, 5.965], [4.125, 8.691, 8.51], [1.56, 5.901, 9.803], [7.865, 5.227, 7.182], [2.407, 1.551, 6.242], [7.258, 8.287, 12.565], [8.301, 8.256, 13.84], [0.943, 5.465, 8.388], [9.067, 4.085, 7.26], [7.715, 9.184, 9.213], [4.759, 5.367, 13.665], [0.387, 9.993, 7.791], [8.048, 9.676, 12.06], [6.758, 0.688, 16.601], [1.448, 0.438, 5.546], [10.05, 1.769, 11.907], [2.483, 8.516, 11.989], [7.754, 7.709, 8.48], [0.646, 3.816, 10.955], [8.077, 10.421, 8.246], [7.42, 4.689, 10.795], [3.409, 2.129, 13.857], [0.643, 8.482, 5.608], [5.111, 9.277, 6.17], [0.287, 9.986, 6.168], [4.492, 8.036, 7.053], [2.027, 2.975, 5.508], [0.948, 0.635, 8.792], [1.867, 4.512, 7.468], [4.282, 2.933, 12.76], [8.535, 9.677, 21.21], [8.793, 4.539, 17.098], [4.654, 9.67, 22.696], [3.618, 2.747, 19.062], [10.082, 0.952, 18.432], [9.669, 10.031, 16.518], [9.323, 1.947, 16.828], [2.296, 6.217, 17.325], [6.126, 6.138, 19.054], [4.995, 7.896, 18.612], [0.701, 0.916, 22.307], [2.405, 9.596, 17.431], [7.42, 0.928, 20.926], [6.109, 2.637, 18.452], [3.647, 7.912, 17.084], [5.952, 0.923, 22.32], [7.609, 6.164, 17.62], [3.292, 6.161, 21.216], [3.699, 4.512, 17.112], [1.846, 9.663, 22.734], [3.557, 6.175, 19.038], [4.655, 6.165, 22.697], [9.857, 4.319, 13.799], [1.847, 6.16, 22.734], [1.264, 0.917, 16.696], [7.1, 6.177, 22.748], [1.85, 2.662, 22.733], [0.815, 6.008, 18.702], [4.705, 4.42, 20.732], [0.703, 7.914, 22.311], [4.701, 0.918, 20.735], [0.702, 4.413, 22.31], [2.493, 2.629, 17.378], [3.619, 9.603, 19.089], [4.658, 2.672, 22.689], [6.583, 2.817, 15.118], [7.578, 2.777, 16.949], [10.262, 7.939, 18.616], [8.8, 2.665, 19.118], [5.104, 0.864, 18.63], [1.494, 9.462, 15.145], [10.173, 4.259, 18.56], [9.948, 0.928, 20.723], [3.696, 0.88, 17.223], [9.952, 7.922, 20.727], [4.705, 7.913, 20.738], [9.905, 9.677, 22.681], [5.951, 4.423, 22.322], [8.538, 6.176, 21.215], [6.142, 9.669, 18.656], [7.423, 7.925, 20.93], [7.101, 2.674, 22.742], [7.097, 9.674, 22.739], [8.809, 9.714, 18.95], [5.005, 4.458, 18.673], [6.397, 7.742, 17.109], [2.174, 0.913, 20.919], [9.906, 6.171, 22.688], [0.928, 2.565, 18.707], [8.536, 2.677, 21.211], [3.291, 9.664, 21.217], [0.904, 9.804, 18.773], [7.669, 9.381, 17.105], [1.204, 7.916, 17.211], [9.949, 4.425, 20.726], [2.178, 7.912, 20.926], [7.422, 4.43, 20.931], [2.174, 4.413, 20.92], [1.772, 2.597, 13.451], [9.908, 2.673, 22.683], [5.954, 7.92, 22.324], [3.29, 2.665, 21.212], [1.151, 4.325, 14.759], [8.925, 7.646, 17.16], [8.861, 6.124, 19.178], [6.331, 0.818, 14.417], [9.131, 6.85, 13.984], [1.787, 7.882, 13.798], [5.063, 4.265, 15.326], [10.484, 0.971, 14.298], [1.172, 4.259, 16.826], [1.984, 6.244, 15.052]]}, "structure_after_r2SCAN": {"cell_angstrom": [10.5, 10.5, 28.0], "elements": "Si O O O O Si O Si O O O O O O O O Si O O O O Si Si O Si Si Si Si O O O O O O O O O Si O O O Si Si O O O Si O Si Si Si Si O O Si O O O O O O O Si Si O O Si Si O Si O O Hf O O O Hf O O Hf O Hf Hf Hf O O O Hf Hf Hf O O O O O O O O O O O Hf O Hf Hf O O O Hf Hf O Hf O Hf O O O O O Hf Hf O O O O O Hf O O O O Hf Hf O Hf O O O O O O O Hf Hf In O O In O In In O O O", "tags": "1111100110011010000000000111011101111111110010011001101101101011000000012121111111212112121212121221222211211111112122222122211122122111222212221111111111", "positions_angstrom": [[0.851, 1.287, 12.908], [8.477, 5.46, 11.762], [8.702, 9.362, 10.46], [3.624, 2.662, 15.128], [3.953, 10.359, 10.486], [8.188, 0.898, 6.901], [1.486, 5.811, 5.252], [2.548, 9.866, 11.163], [6.008, 4.268, 11.389], [5.612, 6.841, 7.248], [10.018, 4.666, 8.511], [8.48, 3.319, 10.448], [0.687, 5.985, 12.298], [2.063, 1.444, 7.872], [3.142, 4.872, 11.651], [3.98, 1.221, 5.923], [5.26, 0.381, 6.494], [0.76, 6.857, 7.567], [5.217, 0.581, 8.094], [10.128, 4.132, 6.005], [8.543, 2.496, 7.228], [6.962, 6.324, 8.047], [1.515, 7.2, 6.161], [6.756, 0.891, 6.089], [4.861, 9.972, 9.203], [4.613, 4.302, 12.254], [9.996, 2.689, 10.612], [0.661, -0.188, 15.45], [9.312, 0.175, 5.927], [4.429, 0.507, 13.895], [9.506, 9.124, 12.96], [6.681, 4.426, 16.734], [3.102, 7.544, 6.375], [7.435, 0.362, 12.499], [7.734, 8.959, 14.951], [2.086, 0.408, 12.339], [6.246, 9.407, 9.796], [1.596, 5.088, 11.194], [1.473, 10.224, 10.001], [10.406, 1.774, 9.324], [6.953, 5.489, 9.469], [9.626, 5.542, 12.908], [1.259, 4.335, 5.965], [4.125, 8.691, 8.51], [1.607, 5.863, 9.788], [7.865, 5.227, 7.182], [2.407, 1.551, 6.242], [7.362, 8.19, 12.501], [8.426, 8.138, 13.753], [0.943, 5.465, 8.388], [9.067, 4.085, 7.26], [7.722, 9.175, 9.191], [4.899, 5.1, 13.613], [0.387, 9.993, 7.791], [8.193, 9.556, 11.984], [6.982, 0.421, 16.615], [1.448, 0.438, 5.546], [10.181, 1.69, 11.891], [2.525, 8.401, 11.832], [7.754, 7.709, 8.48], [0.696, 3.767, 10.928], [8.077, 10.421, 8.246], [7.47, 4.626, 10.76], [3.6, 1.863, 13.699], [0.643, 8.482, 5.608], [5.111, 9.277, 6.17], [0.287, 9.986, 6.168], [4.492, 8.036, 7.053], [2.027, 2.975, 5.508], [0.948, 0.635, 8.792], [1.867, 4.512, 7.468], [4.321, 2.726, 12.53], [9.023, 9.38, 21.025], [9.213, 4.227, 16.913], [5.142, 9.373, 22.511], [4.061, 2.448, 18.859], [10.509, 0.678, 18.285], [10.049, 9.675, 16.397], [9.623, 1.554, 16.664], [2.711, 5.952, 17.145], [6.571, 5.836, 18.871], [5.411, 7.593, 18.435], [1.188, 0.618, 22.122], [2.819, 9.318, 17.254], [7.908, 0.631, 20.742], [6.548, 2.385, 18.333], [4.052, 7.627, 16.891], [6.44, 0.626, 22.136], [8.025, 5.864, 17.434], [3.78, 5.864, 21.031], [4.087, 4.226, 16.934], [2.333, 9.366, 22.549], [4.004, 5.891, 18.846], [5.142, 5.868, 22.513], [9.949, 4.196, 13.703], [2.335, 5.863, 22.55], [1.617, 0.649, 16.528], [7.588, 5.88, 22.563], [2.338, 2.365, 22.549], [1.265, 5.75, 18.528], [5.192, 4.123, 20.548], [1.191, 7.616, 22.126], [5.189, 0.621, 20.55], [1.19, 4.116, 22.125], [2.903, 2.335, 17.195], [4.066, 9.307, 18.883], [5.146, 2.375, 22.504], [6.9, 2.47, 14.984], [7.954, 2.499, 16.808], [10.681, 7.674, 18.415], [9.26, 2.396, 18.934], [5.554, 0.565, 18.399], [1.804, 9.242, 14.939], [10.604, 4.0, 18.4], [10.435, 0.63, 20.538], [4.083, 0.577, 17.029], [10.44, 7.625, 20.542], [5.193, 7.616, 20.553], [10.393, 9.38, 22.496], [6.439, 4.126, 22.138], [9.026, 5.879, 21.031], [6.582, 9.339, 18.572], [7.911, 7.628, 20.745], [7.588, 2.377, 22.558], [7.585, 9.377, 22.555], [9.247, 9.422, 18.804], [5.423, 4.171, 18.494], [6.802, 7.459, 16.931], [2.662, 0.616, 20.734], [10.394, 5.874, 22.504], [1.346, 2.288, 18.524], [9.024, 2.38, 21.027], [3.778, 9.367, 21.032], [1.339, 9.523, 18.598], [8.033, 9.112, 17.033], [1.606, 7.644, 17.008], [10.437, 4.128, 20.542], [2.666, 7.615, 20.741], [7.91, 4.133, 20.747], [2.662, 4.116, 20.736], [1.903, 2.457, 13.467], [10.396, 2.376, 22.498], [6.441, 7.623, 22.14], [3.778, 2.368, 21.027], [1.239, 4.153, 14.671], [9.299, 7.376, 16.985], [9.313, 5.821, 18.972], [6.52, 0.484, 14.368], [9.167, 6.702, 13.971], [1.991, 7.638, 13.653], [5.399, 3.924, 15.177], [10.653, 0.722, 14.224], [1.546, 3.986, 16.675], [2.217, 5.992, 14.874]]}, "run_times": ["melt and quench of 2 cells with the learned potential PET-MAD, 64 runs (154 atoms): 1,990 to 5,156 s each on 4 vCPUs (AMD EPYC, Intel Xeon).", "r²SCAN relaxation, 127 runs (154 atoms): 94 to 569 s each on 16 vCPUs (AMD EPYC, Intel Xeon).", "HSE06 single point, 4 runs (154 atoms): 332 to 412 s each on 16 vCPUs (AMD EPYC)."]}